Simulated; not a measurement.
{"formula": "CuGeTeO6", "space_group": "C2/c", "property": "dielectric response", "method": {"name": "r²SCAN finite displacements for the vibrations and the Born charges, by forces and Berry phases, and HSE06 perturbation theory for the electronic permittivity, at 0 K, in its magnetic order", "program": "dft", "known_error": "In our tests of this method on magnetic insulators in which HSE06 gave a value, most of them with a U, the electronic permittivity was typically 5% from the measured one (12 crystals, whose mean errors reached 10%), and the static one typically 7% (15, many measured at room temperature, whose mean errors reached 21%)."}, "notes": ["Perturbation theory here doesn't take r²SCAN with spin, so the electronic permittivity is HSE06's, on the same structure.", "The indices and the reflectance, at normal incidence, hold well below the gap and above the vibrations, and the polarisability is by Clausius and Mossotti's relation. A single permittivity is a mean over directions, and the single index and the reflectance follow from the mean electronic permittivity. The principal indices are listed lowest first, and the birefringence is their spread.", "Tensors have x along a and y in the plane of a and b, and a Born tensor is that of the atom at its site's listed position, with a row for each direction of the field. An element's sites are numbered in the structure's order.", "The listed frequencies are harmonic, at Γ and transverse, with each degenerate set given once. Stability away from Γ wasn't calculated.", "The values leave out spin–orbit coupling.", "The remaining notes are on the crystal's structure and ground state.", "r²SCAN can choose the wrong magnetic order, or give one to a crystal that really has none."], "caution": "Some of these results are doubtful; see the notes after them.", "structure": {"cell": {"a": 4.943, "b": 8.72, "c": 9.038, "beta": 91.68}, "sites": [["Cu", "4a", 0, 0, 0], ["Ge", "4e", 0, 0.3608, 0.25], ["Te", "4e", 0, 0.6926, 0.25], ["O", "8f", 0.1495, 0.4781, 0.8649], ["O", "8f", 0.182, 0.21, 0.361], ["O", "8f", 0.1826, 0.1509, 0.8696]], "relaxed_in": "r²SCAN", "starting_structure": "a calculated one from the Alexandria database"}, "values": {"static_permittivity": 10.4, "electronic_permittivity": 3.92, "ionic_permittivity": 6.45, "refractive_index": 1.98, "principal_refractive_indices": [1.895, 2.017, 2.029], "birefringence": 0.135, "reflectance_below_the_gap": 0.108, "electronic_polarisability_Å3_per_formula_unit": 11.5, "static_permittivity_tensor": [[11.0, 0, 0.36], [0, 10.9, 0], [0.36, 0, 9.18]], "electronic_permittivity_tensor": [[4.11, 0, 0.07], [0, 4.07, 0], [0.07, 0, 3.6]], "born_charges_e": [{"site": "Cu", "mean": 2.43, "tensor": [[2.43, 0.26, 0.1], [0.51, 2.21, 0.08], [0.04, -0.27, 2.65]]}, {"site": "Ge", "mean": 3.93, "tensor": [[4.76, 0, 0.08], [0, 4.11, 0], [-0.52, 0, 2.91]]}, {"site": "Te", "mean": 5.06, "tensor": [[5.04, 0, 0.18], [0, 5.97, 0], [0.7, 0, 4.17]]}, {"site": "O1", "mean": -1.94, "tensor": [[-1.84, -0.18, -0.66], [-0.07, -2.33, -0.13], [-0.64, -0.19, -1.66]]}, {"site": "O2", "mean": -1.85, "tensor": [[-2.18, 0.36, 0.14], [0.31, -1.87, 0.38], [0.19, 0.31, -1.49]]}, {"site": "O3", "mean": -1.92, "tensor": [[-2.09, 0.11, 0.34], [0.17, -1.94, 0.46], [0.34, 0.68, -1.72]]}], "infrared_active_frequencies_cm-1": [117, 123, 160, 167, 177, 206, 229, 249, 262, 303, 336, 343, 360, 360, 383, 489, 490, 538, 549, 556, 601, 620, 652, 663, 699, 706, 721], "permittivity_that_each_adds": [0.43, 0.22, 0.1, 0.2, 0.63, 0.44, 0.04, 0.01, 0.01, 0.01, 0.87, 0.94, 0.01, 0.16, 0.0, 0.22, 0.14, 0.52, 0.6, 0.65, 0.0, 0.01, 0.15, 0.0, 0.0, 0.03, 0.03], "other_optical_frequencies_cm-1": [35, 78, 140, 157, 283, 289, 321, 345, 359, 366, 368, 404, 471, 473, 535, 567, 570, 597, 614, 663, 674, 703, 704, 727], "highest_polar_longitudinal_frequency_cm-1": 764}, "ground_state": {"method": "r²SCAN", "program": "dft", "energy_above_hull_meV_per_atom": 36, "magnetic_order": "antiferromagnetic"}, "notes_on_the_results": {"notes": ["Of the 6.45 that the ions add to the mean permittivity, 0.94 comes from the vibration at 343 cm⁻¹ (kinetic energy 81% O and 16% Te), 0.87 from that at 336 cm⁻¹ (48% O and 47% Ge) and 0.65 from that at 556 cm⁻¹ (74% O and 18% Ge). The lowest vibration that adds 0.1 or more is at 117 cm⁻¹ (93% Cu), and adds 0.43. The polar vibrations' mean frequency, weighted by what each adds and taken over inverse squares, is 238 cm⁻¹.", "The lowest optical vibration's kinetic energy is 44% Te, 33% O and 23% Ge, and the highest one's 83% O and 13% Te.", "Where the gap without exact exchange is narrow or closed, as it is here, HSE06's electronic permittivity can be far off.", "Whether it has a gap depends on its magnetic state, since it is a metal in at least one other that was tried.", "The structure's symmetry forbids piezoelectricity.", "For comparison, the crystal was relaxed again and calculated wholly in PBEsol, with a U of 7 eV on Cu. Its volume there is 0.4% larger. Its gap on the k-mesh is then 1.56 eV. That gives a mean electronic permittivity of 4.88 and a static one of 11.9, with the lowest vibration at 39 cm⁻¹. That relaxation, and any run in PBEsol with phonons or Berry phases, count in this record's times, but not in its values.", "The remaining notes are on the crystal's structure and ground state.", "The crystal's relaxation began in space group P-31c with 18 atoms in the primitive cell, and didn't keep that symmetry.", "Without a U, the gap in r²SCAN of a compound with moments on an open d shell can be several times too narrow."]}, "run_times": {"this_property": ["r²SCAN finite-difference Γ-point phonons with their ground state (36 atoms, 60 k-points, spin-polarised): 29 min on 16 vCPUs (Intel Xeon).", "r²SCAN single point with Berry-phase polarisation, 28 runs (36 atoms, 160 k-points, spin-polarised): 59 s to 5.9 min each on 16 vCPUs, summing to 1.8 h.", "HSE06 single point (36 atoms, 24 k-points, spin-polarised): 63 s on 16 vCPUs (Intel Xeon).", "HSE06 DFPT permittivity and Born charges with their ground state (36 atoms, 24 k-points, further k-points of its own for the field's response, spin-polarised): 18 min on 32 vCPUs (Intel Xeon).", "PBEsol+U single point, 2 runs (36 atoms, 24 k-points, spin-polarised): 39 to 45 s each on 4 vCPUs (Intel Xeon).", "PBEsol+U single point (36 atoms, 90 k-points, spin-polarised): 48 s on 16 vCPUs (Intel Xeon).", "PBEsol+U search for the lowest filling of the orbitals (36 atoms, 12 k-points, spin-polarised, light settings): 3.2 min on 4 vCPUs (Intel Xeon).", "PBEsol+U relaxation (36 atoms, 24 k-points, spin-polarised, 7 steps): 34 s on 16 vCPUs (Intel Xeon).", "PBEsol+U single point with band energies, 2 runs (36 atoms, 90 k-points, spin-polarised): 61 s (bands at 43 k-points) and 1.8 min (bands at 68 k-points) on 16 vCPUs (Intel Xeon).", "PBEsol+U DFPT Γ-point phonons, permittivity and Born charges with their ground state (36 atoms, 45 k-points, further k-points of its own for the field's response, spin-polarised): 9.7 min on 16 vCPUs (Intel Xeon).", "Together these used 50 vCPU-hours."]}}